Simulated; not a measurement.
{"material": "amorphous Si₈₃Ca₁₇ oxynitride with 47% N", "family": "silicate glasses and oxynitrides", "design": {"base": "Si", "second": "Ca", "second_percent": 17, "third": null, "third_percent": 0, "fourth": null, "fourth_percent": 0, "nitrogen": 47}, "nominal_atomic_percent": {"Ca": 6.85, "N": 28.06, "O": 31.64, "Si": 33.44}, "method": "The learned potential PET-MAD-S 1.6 cooled 6 melts of about 100 atoms (starting temperature 3800 to 4100 K) at 84 to 90 K/ps, with its pressure corrected to DFT's, to 45% of their starting temperature, and then to 300 K in a few ps. r²SCAN+rVV10 then relaxed each glass's atoms and volume at 0 K. Springs kept the hot anions from pairing. So fast a quench leaves more disorder than a real glass has, and the composition may really crystallise or unmix. VASP then calculated the cells in r²SCAN+rVV10 at one k-point, without spin. A cell counts as relaxed if no force is over 0.15 eV/Å. A learned potential proposes how the ions follow a strain or a field, and directions in which it slides are pinned. That can leave one cell's modulus a fifth too high. The moduli are Voigt's averages, an upper bound. Neighbours are counted within 1.32 times the cation's usual distance to its three nearest anions, and their means are over the cations. The mean bond length averages each kind of bond's median. The formation energy is from the elements' crystals and molecules, whose runs had their own cutoff and k-meshes, with no correction. The electrons' responses are plain r²SCAN's. The spectrum is of independent electrons on a finer mesh, with the empty bands raised by HSE06's shift. Tauc's line is fitted where α is 30,000 to 200,000 per cm, and no gap is given where it ends well below the cells' lowest transitions. The index is at 633 nm, from ε∞ in a finite field, with that spectrum's dispersion.", "check_against_measurements": {"summary": "Against measurements on dense films and bulk glasses of oxides and oxynitrides, this method's mean error, and its root-mean-square error in a change, were: density 1% low and 5% (45 cases); Young's modulus 18% low and 21% (29 cases); index 1% high and 3% (34 cases); dielectric constant κ 3% low and 37% (76 cases); Tauc gap 13% low and 23% (31 cases, and 1 with no value). Over amorphous materials of all sorts, they were 1% high and 2% for 50 bond lengths, and 1% high and 13% for 53 coordination numbers. No formation energy or thermal conductivity was compared.", "properties": {"density": {"bar": "met", "least_change_taken_as_resolved": "12%"}, "Young's modulus": {"bar": "missed, with an error in a change of 21% (23% among films), against a bar of 11% and 64% for predicting no change", "least_change_taken_as_resolved": "26%"}, "refractive index": {"bar": "missed, with an error in a change of 4.1% among films, against a bar of 3.5% and 19% for predicting no change", "least_change_taken_as_resolved": "7%"}, "dielectric constant κ": {"bar": "missed, with an error in a change of 37% (45% among films), against a bar of 15% and 90% for predicting no change", "least_change_taken_as_resolved": "57%"}, "Tauc gap": {"bar": "missed, with an error in a change of 23%, against a bar of 9% and 39% for predicting no change", "least_change_taken_as_resolved": "26%"}, "mean bond length": {"bar": "missed, with an error in a change of 2.7% among films, against a bar of 2% and 22% for predicting no change", "least_change_taken_as_resolved": "4%"}, "mean coordination number": {"bar": "missed, with an error in a change of 13% (15% among films), against a bar of 10% and 69% for predicting no change", "least_change_taken_as_resolved": "17%"}}}, "density_g_per_cm3": {"mean": 2.741, "standard_error": 0.029, "cells": 6}, "youngs_modulus_gpa": {"mean": 126.875, "standard_error": 6.413, "cells": 6}, "refractive_index": {"mean": 1.769, "standard_error": 0.014, "cells": 4}, "static_dielectric_constant": {"mean": 7.959, "standard_error": 0.58, "cells": 4}, "tauc_gap_ev": {"mean": 5.043, "standard_error": 0.141, "cells": 4}, "mean_coordination": {"mean": 4.315, "standard_error": 0.013, "cells": 6}, "mean_bond_length_angstrom": {"mean": 1.868, "standard_error": 0.007, "cells": 6}, "formation_energy_ev_per_atom": {"mean": -2.091, "standard_error": 0.011, "cells": 6}, "reuss_lower_bound_on_youngs_modulus_gpa": 115.189, "neighbours": {"Ca": {"N": {"number": 2.415, "median_distance_angstrom": 2.508}, "O": {"number": 3.488, "median_distance_angstrom": 2.409}}, "N": {"Ca": {"number": 0.589, "median_distance_angstrom": 2.508}, "Si": {"number": 2.655, "median_distance_angstrom": 1.726}}, "O": {"Ca": {"number": 0.757, "median_distance_angstrom": 2.409}, "Si": {"number": 1.862, "median_distance_angstrom": 1.648}}, "Si": {"N": {"number": 2.23, "median_distance_angstrom": 1.726}, "O": {"number": 1.76, "median_distance_angstrom": 1.648}}}, "spectrum": {"note": "Near and below the gap it includes the defect states that so fast a quench leaves.", "photon_energy_ev": [4.0, 4.5, 5.0, 5.5, 6.0, 6.5, 7.0, 7.5, 8.0], "epsilon_2": [0.011, 0.018, 0.032, 0.115, 0.274, 0.478, 0.907, 1.359, 1.905]}, "notes_on_the_results": {"remarks": ["HSE06's highest filled and lowest empty levels at Γ, which may be a defect's, lie 3.90, 4.43, 4.64, 4.33 eV apart in the cells. It puts the six levels on each side of the gap 1.00 eV further apart, on average, than r²SCAN does.", "Tauc's line is fitted to the cells' mean r²SCAN spectrum of independent electrons, raised by that much, where α is 30,000 to 200,000 cm⁻¹. α first reaches 10,000 cm⁻¹ at 5.30 eV and 100,000 cm⁻¹ at 6.70 eV.", "The cells' own indices are 1.799, 1.764, 1.734, 1.778, and those cells' mean density is 2.749 g/cm³."]}, "run_times": ["melt and quench on the learned potential PET-MAD-S 1.6 (with VASP's single points, to correct its pressure), 6 runs (99 to 102 atoms): 4,799 to 7,822 s each on 4 vCPUs (AMD EPYC).", "r²SCAN+rVV10 relaxation in VASP, 6 runs (99 to 102 atoms): 370 to 871 s each on 16 vCPUs (AMD EPYC, Intel Xeon).", "r²SCAN response to a field in VASP, 4 runs (99 to 102 atoms): 1,213 to 2,561 s each on 16 vCPUs (AMD EPYC).", "r²SCAN+rVV10 force constants in VASP, 4 runs (99 to 102 atoms): 611 to 933 s each on 16 vCPUs (AMD EPYC).", "r²SCAN+rVV10 elastic constants in VASP, 6 runs (99 to 102 atoms): 631 to 1,368 s each on 16 vCPUs (AMD EPYC, Intel Xeon).", "HSE06 levels in VASP, 4 runs (99 to 102 atoms): 121 to 175 s each on 16 vCPUs (AMD EPYC).", "r²SCAN optical spectrum in VASP, 4 runs (99 to 102 atoms): 532 to 780 s each on 16 vCPUs (AMD EPYC)."]}